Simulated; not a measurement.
{"formula": "CaIrInSn", "space_group": "Cmc2_1", "property": "electric field gradients and quadrupole couplings", "method": {"name": "r²SCAN", "program": "dft", "known_error": "These runs use's own PAW data, which differ from the ground state's."}, "notes": ["The gradients are for atoms at rest. Vzz is the tensor's principal value of largest size. A coupling is the size of eQVzz/h, for the isotope's tabulated quadrupole moment Q (Stone, IAEA, INDC(NDS)-0833, 2021).", "Spin–orbit coupling is left out, which can move the gradients at and beside Ir, In and Sn. In our tests it moved some heavy elements' by next to nothing, and Bi's in Bi₂Se₃ by over half."], "caution": "Some of these results are doubtful; see the notes after them.", "structure": {"cell": {"a": 4.358, "b": 10.683, "c": 7.665}, "sites": [["Ca", "4a", 0, 0.0669, 0], ["Ir", "4a", 0, 0.2135, 0.495], ["In", "4a", 0, 0.3584, 0.1974], ["Sn", "4a", 0, 0.3484, 0.7967]], "relaxed_in": "r²SCAN", "starting_structure": "a calculated one from the Open Quantum Materials Database"}, "values": {"sites": {"Ca": {"Vzz_1e21_V_per_m2": -3.66, "asymmetry": 0.91, "isotope": "43Ca", "quadrupole_coupling_size_MHz": 3.61, "highest_NQR_line_MHz": 0.705}, "Ir": {"Vzz_1e21_V_per_m2": -7.29, "asymmetry": 0.79, "Vzz_axis": "along a", "isotope": "191Ir", "quadrupole_coupling_size_MHz": 144, "highest_NQR_line_MHz": 79.0}, "In": {"Vzz_1e21_V_per_m2": 10.9, "asymmetry": 0.01, "isotope": "115In", "quadrupole_coupling_size_MHz": 204, "highest_NQR_line_MHz": 34.0}, "Sn": {"Vzz_1e21_V_per_m2": 14.3, "asymmetry": 0.09}}}, "ground_state": {"method": "r²SCAN", "program": "dft", "energy_above_hull_meV_per_atom": 0, "magnetic_order": "none"}, "notes_on_the_results": {"notes": ["By Löwdin's projections in the DFT code, Ir's d orbitals hold 8.27 electrons, and dxy + dx²−y² − (dxz + dyz)/2 − dz² is −0.01, with z along the axis of Vzz. These counts move charge from anions to cations, so they compare only between sites with like neighbours, and to about 0.03 electron. A positive imbalance makes Vzz more positive, but uneven p orbitals, which aren't counted, often outweigh it.", "The gradient at Ir is less sure than the known error says.", "At Ca, In and Sn, a coarser mesh of k-points may change the gradient by up to a quarter, or by 0.04 × 10²¹ V/m² where it is small.", "Where the asymmetry is near 1, Vzz's sign and axis say little."]}, "run_times": {"this_property": ["r²SCAN single point with electric field gradients (8 atoms, 2,240 k-points): 3.0 min on 4 vCPUs (Intel Xeon).", "r²SCAN single point with electric field gradients on a coarser k-mesh as a check (8 atoms, 1,080 k-points): 77 s on 4 vCPUs (Intel Xeon).", "r²SCAN single point (8 atoms, 540 k-points): 44 s on 4 vCPUs (AMD EPYC).", "Together these used 20 vCPU-minutes."]}}